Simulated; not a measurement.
{"formula": "Sr3ZnTa2O9", "space_group": "P-3m1", "property": "band gap under pressure", "method": {"name": "r²SCAN, from cells of slightly less and more volume with the shape and atoms relaxed, at 0 K", "program": "dft", "known_error": "In our tests of r²SCAN on nine mostly stiff crystals without moments, the gap's dE/d ln V was on average 1.0 eV from the measured one and its dE/dP 7 meV per GPa, though a soft crystal's error per GPa can be many times that."}, "notes": ["The slopes leave out spin–orbit coupling, which can change them.", "The remaining notes are on the crystal's structure and ground state.", "In a wide-gap oxide of Ti, V, Nb, Ta, Mo or W, the gap in r²SCAN is typically 0 to 15% below the measured edge of absorption, by our tests.", "With spin–orbit coupling a gap in r²SCAN is usually too narrow, so it needn't be nearer the real one than the gap without."], "caution": "Some of these results are doubtful; see the notes after them.", "structure": {"cell": {"a": 5.667, "c": 6.979}, "sites": [["Sr", "1a", 0, 0, 0], ["Sr", "2d", "1/3", "2/3", 0.3399], ["Zn", "1b", 0, 0, 0.5], ["Ta", "2d", "1/3", "2/3", 0.8228], ["O", "3e", 0.5, 0, 0], ["O", "6i", 0.1699, 0.8301, 0.6738]], "relaxed_in": "r²SCAN", "starting_structure": "a calculated one from the Materials Project"}, "values": {"gap_slope_with_pressure_meV_per_GPa": -20.7, "gap_slope_with_log_volume_eV": 3.35, "least_direct_gap_slope_with_log_volume_eV": null, "hydrostatic_bulk_modulus_GPa": 162}, "ground_state": {"method": "r²SCAN", "program": "dft", "energy_above_hull_meV_per_atom": 0, "band_gap_eV": 3.89, "band_gap_with_spin_orbit_eV": 3.73, "magnetic_order": "none"}, "notes_on_the_results": {"notes": ["With 2% less and more volume (steps of 0.02 in ln V), and the shape and atoms relaxed, the pressure changes by +3.39 and −3.08 GPa, which is a bulk modulus of 162 GPa. Each 1% of volume changes a by 0.34% and c by 0.33%.", "The r²SCAN gap changes by −72 meV when squeezed and by +62 meV when stretched, so dE/d ln V is 3.35 eV and dE/dP is −20.7 meV per GPa.", "The least direct gap changes by −49 meV when squeezed and by −4 meV when stretched. Those make no single slope. The squeezed side alone gives a dE/d ln V of 2.47 eV and the stretched side −0.19, and neither counts as a result."]}, "run_times": {"this_property": ["r²SCAN relaxation in a fixed cell, 5 runs (15 atoms, 243 k-points): from 6 s (1 step) to 12 s (6 steps) on 16 vCPUs (AMD EPYC), summing to 43 s.", "r²SCAN single point with band energies, 3 runs (15 atoms, 4×4×4 k-mesh): from 12 s (bands at 38 k-points) to 14 s (bands at 53 k-points) on 4 vCPUs (AMD EPYC), summing to 39 s.", "Together these used 14 vCPU-minutes."]}}